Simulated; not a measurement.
{"series": "the passivants of one O vacancy (at O143, a vacancy of O) in a stack of SiO₂ on relaxed Si₀.₂₅Ge₀.₇₅(001), by the passivant", "what_changes": "the passivant", "about": "These values are gathered from the members' own records, and the series may have further members that aren't given here. A pair of members is compared in the methods that have both. The methods disagree on it if two put it in opposite orders, each by more than any stated margin, and it's otherwise too close to tell if one is within that margin. Signs are counted likewise. A percentage is null where the mean size is within the margin. Agreement between methods doesn't show that they're right.", "quantities": [{"quantity": "the binding energy against the free atoms or radicals, in eV, with the Fermi level at mid-gap in Si₀.₂₅Ge₀.₇₅", "methods_and_checks": ["Plane-wave PAW DFT, with waves that fade out about a cutoff of 510 eV and end at 561, the one k-point (¼, ¼, ¼) and 0.01 eV of Gaussian smearing. The meta-GGA r²SCAN and the screened hybrid HSE06 each relaxed all the atoms, at a fixed lattice. The learned potential PET-MAD proposed the forms. Each defect is in its lowest held charge, and a group such as OH is whole unless a note says otherwise. A layer's band edges are calculated apart, in the same functional on a k-mesh, and lined up by the potential at its inner atoms. They are the bulk material's, and lack a thin layer's confinement, though a monolayer's are those of the lone sheet. A crystal's have r²SCAN's shift from spin–orbit coupling, which nothing else has, and a glass's lie in the tails of its bands. Against 10 measured activation energies of H₂'s reaction with dangling bonds and of the H's loss, with zero-point terms, HSE06 was 0.35 eV off on average (16% of their size). That missed our marks, but beat predicting no change between like cases. The others' mean misses were: HISS 0.36 eV (17%), r²SCAN 0.39 eV (18%). At the Si and Ge of a channel, its barriers counted from H₂ in the gas were on average 0.33 eV too low (21%), and its energies to free an H atom 0.48 eV too high (18%). Some of the measured barriers count from H₂ dissolved in the oxide, which could move that first error by 0.1 eV (6%) either way. Those are all in Si, SiGe, SiC or SiO₂, and no other material's, passivant's or step's energy was checked. r²SCAN's anharmonic X–H stretches were on average 2.6% from 12 measured ones, some of them on free surfaces. That failed our check, as it did no better between like cases than predicting no change. Against 10 measured levels of dangling bonds at Si and SiC under SiO₂, HSE06 was 0.58 eV off on average (28% of the gap). That failed our check, as it did no better between like cases than predicting no change. On Si its +1/0 levels were on average 0.31 eV too low (28%), and its 0/−1 levels 0.13 eV too high (12%). On SiC those of a C adatom over a second-layer C, which may not be the measured centre, were 2.01 eV too high (62%). Against 46 measured levels of main-group defects in bulk crystals, placed in the middle of such stacks' channels, HSE06 gave a value for 43, and was 0.13 eV off on average (7% of the gap). That missed our marks, but beat predicting no change between like cases. Against 24 measured levels of transition metals placed likewise, HSE06 was 0.18 eV off on average (13% of the gap). That passed our check. Against 9 measured levels in insulators, which are less surely assigned, HSE06 gave a value for 7, and was 0.54 eV off on average (8% of the insulator's calculated gap), mostly too low. That missed our marks, but beat predicting no change between like cases. Against 36 measured valence offsets at insulators, HSE06 was 0.73 eV off on average (36% of their size), mostly too low. That missed our marks, but beat predicting no change between like cases. HSE06's isotropic hyperfine couplings were a median of 22% from 9 measured ones. That missed our marks, but beat predicting no change between like cases. For SiO₂ on relaxed Si₀.₂₅Ge₀.₇₅(001), the HSE06 barrier for electrons from Si₀.₂₅Ge₀.₇₅ into amorphous SiO₂, as a mean over its interfaces, is 0.81 eV (26%) under one laboratory's measurement. On SiO₂ on relaxed Si₀.₂₅Ge₀.₇₅(001): The alloy's order has two planes of pure Ge and two of half Ge in turn, which a trend with depth will follow."], "members": [{"member": "2 F", "HSE06": 9.66, "HISS": 9.92, "r²SCAN": 10.1}, {"member": "2 H", "note": "In HSE06's charge +2 the passivant has left the vacancy's neighbours, and bonds only to O150 and O201. That charge's energies and levels are those of the open vacancy with the passivant beside it. In HSE06's charge +1 the passivant has left the vacancy's neighbours, and bonds only to O150 and O201. That charge's energies and levels are those of the open vacancy with the passivant beside it.", "HSE06": 4.53, "HISS": 4.65, "r²SCAN": 4.69}, {"member": "F", "note": "At mid-gap HSE06 has the charge 0 when bare, and −1 with the passivant.", "HSE06": 3.72, "HISS": 3.87, "r²SCAN": 3.99}, {"member": "H", "note": "At mid-gap HSE06 has the charge 0 when bare, and −1 with the passivant. With the passivant: In charge 0 the atoms ended in different forms in HSE06 and r²SCAN, so part of their difference is one of structure.", "HSE06": 1.34, "HISS": 1.2, "r²SCAN": 1.53}, {"member": "NH", "note": "In HSE06's charge −1 the group has come apart, as H214 has left it. In HSE06's charge −2 the group has come apart, as H214 has left it. With the passivant: In HSE06's charge −1 and −2 the defect's rebonding has left Si90 short of a bond, about 5 Å away and 2.5 Å into the Si₀.₂₅Ge₀.₇₅ from interface 1, relaxed Si₀.₂₅Ge₀.₇₅(001) under SiO₂. In charge −1 an unpaired electron is centred there. A carrier on such an atom counts as staying at the defect, but the place given and the model of the images don't follow it there. ", "HSE06": 5.15, "HISS": 5.26, "r²SCAN": 5.28}], "agreement": {"margin": 0.05, "all methods": {"on_each_member's_sign": {"agree": 5, "disagree": 0}, "on_each_pair's_order": {"agree": 10, "disagree": 0}}, "HISS against HSE06": {"on_each_member's_sign": {"agree": 5, "disagree": 0}, "on_each_pair's_order": {"agree": 10, "disagree": 0}, "mean_difference": 0.1, "mean_absolute_difference_as_percent_of_the_mean_size": 3.2, "mean_absolute_difference_in_changes_between_members_as_percent_of_their_mean_size": 4.6}, "r²SCAN against HSE06": {"on_each_member's_sign": {"agree": 5, "disagree": 0}, "on_each_pair's_order": {"agree": 10, "disagree": 0}, "mean_difference": 0.238, "mean_absolute_difference_as_percent_of_the_mean_size": 4.9, "mean_absolute_difference_in_changes_between_members_as_percent_of_their_mean_size": 4.0}}}, {"quantity": "the energy that passivation takes up, in eV, with atoms exchanged with their elements and the Fermi level at mid-gap in Si₀.₂₅Ge₀.₇₅", "methods_and_checks": ["Plane-wave PAW DFT, with waves that fade out about a cutoff of 510 eV and end at 561, the one k-point (¼, ¼, ¼) and 0.01 eV of Gaussian smearing. The meta-GGA r²SCAN and the screened hybrid HSE06 each relaxed all the atoms, at a fixed lattice. The learned potential PET-MAD proposed the forms. Each defect is in its lowest held charge, and a group such as OH is whole unless a note says otherwise. A layer's band edges are calculated apart, in the same functional on a k-mesh, and lined up by the potential at its inner atoms. They are the bulk material's, and lack a thin layer's confinement, though a monolayer's are those of the lone sheet. A crystal's have r²SCAN's shift from spin–orbit coupling, which nothing else has, and a glass's lie in the tails of its bands. Against 10 measured activation energies of H₂'s reaction with dangling bonds and of the H's loss, with zero-point terms, HSE06 was 0.35 eV off on average (16% of their size). That missed our marks, but beat predicting no change between like cases. The others' mean misses were: HISS 0.36 eV (17%), r²SCAN 0.39 eV (18%). At the Si and Ge of a channel, its barriers counted from H₂ in the gas were on average 0.33 eV too low (21%), and its energies to free an H atom 0.48 eV too high (18%). Some of the measured barriers count from H₂ dissolved in the oxide, which could move that first error by 0.1 eV (6%) either way. Those are all in Si, SiGe, SiC or SiO₂, and no other material's, passivant's or step's energy was checked. r²SCAN's anharmonic X–H stretches were on average 2.6% from 12 measured ones, some of them on free surfaces. That failed our check, as it did no better between like cases than predicting no change. Against 10 measured levels of dangling bonds at Si and SiC under SiO₂, HSE06 was 0.58 eV off on average (28% of the gap). That failed our check, as it did no better between like cases than predicting no change. On Si its +1/0 levels were on average 0.31 eV too low (28%), and its 0/−1 levels 0.13 eV too high (12%). On SiC those of a C adatom over a second-layer C, which may not be the measured centre, were 2.01 eV too high (62%). Against 46 measured levels of main-group defects in bulk crystals, placed in the middle of such stacks' channels, HSE06 gave a value for 43, and was 0.13 eV off on average (7% of the gap). That missed our marks, but beat predicting no change between like cases. Against 24 measured levels of transition metals placed likewise, HSE06 was 0.18 eV off on average (13% of the gap). That passed our check. Against 9 measured levels in insulators, which are less surely assigned, HSE06 gave a value for 7, and was 0.54 eV off on average (8% of the insulator's calculated gap), mostly too low. That missed our marks, but beat predicting no change between like cases. Against 36 measured valence offsets at insulators, HSE06 was 0.73 eV off on average (36% of their size), mostly too low. That missed our marks, but beat predicting no change between like cases. HSE06's isotropic hyperfine couplings were a median of 22% from 9 measured ones. That missed our marks, but beat predicting no change between like cases. For SiO₂ on relaxed Si₀.₂₅Ge₀.₇₅(001), the HSE06 barrier for electrons from Si₀.₂₅Ge₀.₇₅ into amorphous SiO₂, as a mean over its interfaces, is 0.81 eV (26%) under one laboratory's measurement. On SiO₂ on relaxed Si₀.₂₅Ge₀.₇₅(001): The alloy's order has two planes of pure Ge and two of half Ge in turn, which a trend with depth will follow."], "members": [{"member": "2 F", "HSE06": -8.11, "HISS": -8.63, "r²SCAN": -8.39}, {"member": "2 H", "note": "In HSE06's charge +2 the passivant has left the vacancy's neighbours, and bonds only to O150 and O201. That charge's energies and levels are those of the open vacancy with the passivant beside it. In HSE06's charge +1 the passivant has left the vacancy's neighbours, and bonds only to O150 and O201. That charge's energies and levels are those of the open vacancy with the passivant beside it.", "HSE06": 0.0, "HISS": -0.13, "r²SCAN": -0.02}, {"member": "F", "note": "At mid-gap HSE06 has the charge 0 when bare, and −1 with the passivant.", "HSE06": -2.95, "HISS": -3.22, "r²SCAN": -3.14}, {"member": "H", "note": "At mid-gap HSE06 has the charge 0 when bare, and −1 with the passivant. With the passivant: In charge 0 the atoms ended in different forms in HSE06 and r²SCAN, so part of their difference is one of structure.", "HSE06": 0.93, "HISS": 1.06, "r²SCAN": 0.8}, {"member": "NH", "note": "In HSE06's charge −1 the group has come apart, as H214 has left it. In HSE06's charge −2 the group has come apart, as H214 has left it. With the passivant: In HSE06's charge −1 and −2 the defect's rebonding has left Si90 short of a bond, about 5 Å away and 2.5 Å into the Si₀.₂₅Ge₀.₇₅ from interface 1, relaxed Si₀.₂₅Ge₀.₇₅(001) under SiO₂. In charge −1 an unpaired electron is centred there. A carrier on such an atom counts as staying at the defect, but the place given and the model of the images don't follow it there. ", "HSE06": -1.68, "HISS": -1.95, "r²SCAN": -1.82}], "agreement": {"margin": 0.05, "all methods": {"on_each_member's_sign": {"agree": 4, "disagree": 0, "too_close_to_tell": 1}, "on_each_pair's_order": {"agree": 10, "disagree": 0}}, "HISS against HSE06": {"on_each_member's_sign": {"agree": 4, "disagree": 0, "too_close_to_tell": 1}, "on_each_pair's_order": {"agree": 10, "disagree": 0}, "mean_difference": -0.212, "mean_absolute_difference_as_percent_of_the_mean_size": 9.7, "mean_absolute_difference_in_changes_between_members_as_percent_of_their_mean_size": 6.8}, "r²SCAN against HSE06": {"on_each_member's_sign": {"agree": 4, "disagree": 0, "too_close_to_tell": 1}, "on_each_pair's_order": {"agree": 10, "disagree": 0}, "mean_difference": -0.152, "mean_absolute_difference_as_percent_of_the_mean_size": 5.6, "mean_absolute_difference_in_changes_between_members_as_percent_of_their_mean_size": 2.8}}}, {"quantity": "the level +1/0 with the passivant, in eV over the valence edge of Si₀.₂₅Ge₀.₇₅", "methods_and_checks": ["Plane-wave PAW DFT, with waves that fade out about a cutoff of 510 eV and end at 561, the one k-point (¼, ¼, ¼) and 0.01 eV of Gaussian smearing. The meta-GGA r²SCAN and the screened hybrid HSE06 each relaxed all the atoms, at a fixed lattice. The learned potential PET-MAD proposed the forms. Each defect is in its lowest held charge, and a group such as OH is whole unless a note says otherwise. A layer's band edges are calculated apart, in the same functional on a k-mesh, and lined up by the potential at its inner atoms. They are the bulk material's, and lack a thin layer's confinement, though a monolayer's are those of the lone sheet. A crystal's have r²SCAN's shift from spin–orbit coupling, which nothing else has, and a glass's lie in the tails of its bands. Against 10 measured activation energies of H₂'s reaction with dangling bonds and of the H's loss, with zero-point terms, HSE06 was 0.35 eV off on average (16% of their size). That missed our marks, but beat predicting no change between like cases. The others' mean misses were: HISS 0.36 eV (17%), r²SCAN 0.39 eV (18%). At the Si and Ge of a channel, its barriers counted from H₂ in the gas were on average 0.33 eV too low (21%), and its energies to free an H atom 0.48 eV too high (18%). Some of the measured barriers count from H₂ dissolved in the oxide, which could move that first error by 0.1 eV (6%) either way. Those are all in Si, SiGe, SiC or SiO₂, and no other material's, passivant's or step's energy was checked. r²SCAN's anharmonic X–H stretches were on average 2.6% from 12 measured ones, some of them on free surfaces. That failed our check, as it did no better between like cases than predicting no change. Against 10 measured levels of dangling bonds at Si and SiC under SiO₂, HSE06 was 0.58 eV off on average (28% of the gap). That failed our check, as it did no better between like cases than predicting no change. On Si its +1/0 levels were on average 0.31 eV too low (28%), and its 0/−1 levels 0.13 eV too high (12%). On SiC those of a C adatom over a second-layer C, which may not be the measured centre, were 2.01 eV too high (62%). Against 46 measured levels of main-group defects in bulk crystals, placed in the middle of such stacks' channels, HSE06 gave a value for 43, and was 0.13 eV off on average (7% of the gap). That missed our marks, but beat predicting no change between like cases. Against 24 measured levels of transition metals placed likewise, HSE06 was 0.18 eV off on average (13% of the gap). That passed our check. Against 9 measured levels in insulators, which are less surely assigned, HSE06 gave a value for 7, and was 0.54 eV off on average (8% of the insulator's calculated gap), mostly too low. That missed our marks, but beat predicting no change between like cases. Against 36 measured valence offsets at insulators, HSE06 was 0.73 eV off on average (36% of their size), mostly too low. That missed our marks, but beat predicting no change between like cases. HSE06's isotropic hyperfine couplings were a median of 22% from 9 measured ones. That missed our marks, but beat predicting no change between like cases. For SiO₂ on relaxed Si₀.₂₅Ge₀.₇₅(001), the HSE06 barrier for electrons from Si₀.₂₅Ge₀.₇₅ into amorphous SiO₂, as a mean over its interfaces, is 0.81 eV (26%) under one laboratory's measurement. On SiO₂ on relaxed Si₀.₂₅Ge₀.₇₅(001): The alloy's order has two planes of pure Ge and two of half Ge in turn, which a trend with depth will follow."], "members": [{"member": "2 H", "note": "In HSE06 these two charges are never the lowest together. In HSE06's charge +2 the passivant has left the vacancy's neighbours, and bonds only to O150 and O201. That charge's energies and levels are those of the open vacancy with the passivant beside it. In HSE06's charge +1 the passivant has left the vacancy's neighbours, and bonds only to O150 and O201. That charge's energies and levels are those of the open vacancy with the passivant beside it.", "HSE06": -3.05, "HISS": -3.15, "TASK": -4.11, "r²SCAN": -3.31}, {"member": "F", "HSE06": 0.41, "HISS": 0.59, "TASK": -0.1, "r²SCAN": 0.16}, {"member": "H", "note": "In HSE06 these two charges are never the lowest together. With the passivant: In charge 0 the atoms ended in different forms in HSE06 and r²SCAN, so part of their difference is one of structure.", "HSE06": 0.53, "HISS": 0.64, "TASK": 0.37, "r²SCAN": 0.32}], "agreement": {"margin": 0.05, "HISS against HSE06": {"on_each_member's_sign": {"agree": 3, "disagree": 0}, "on_each_pair's_order": {"agree": 2, "disagree": 0, "too_close_to_tell": 1}, "mean_difference": 0.0633, "mean_absolute_difference_as_percent_of_the_mean_size": 9.8, "mean_absolute_difference_in_changes_between_members_as_percent_of_their_mean_size": 7.8}, "TASK against HSE06": {"on_each_member's_sign": {"agree": 2, "disagree": 1}, "on_each_pair's_order": {"agree": 3, "disagree": 0}, "mean_difference": -0.577, "mean_absolute_difference_as_percent_of_the_mean_size": 43.4, "mean_absolute_difference_in_changes_between_members_as_percent_of_their_mean_size": 25.1}, "r²SCAN against HSE06": {"on_each_member's_sign": {"agree": 3, "disagree": 0}, "on_each_pair's_order": {"agree": 3, "disagree": 0}, "mean_difference": -0.24, "mean_absolute_difference_as_percent_of_the_mean_size": 18.0, "mean_absolute_difference_in_changes_between_members_as_percent_of_their_mean_size": 1.4}}}, {"quantity": "the level 0/−1 with the passivant, in eV over the valence edge of Si₀.₂₅Ge₀.₇₅", "methods_and_checks": ["Plane-wave PAW DFT, with waves that fade out about a cutoff of 510 eV and end at 561, the one k-point (¼, ¼, ¼) and 0.01 eV of Gaussian smearing. The meta-GGA r²SCAN and the screened hybrid HSE06 each relaxed all the atoms, at a fixed lattice. The learned potential PET-MAD proposed the forms. Each defect is in its lowest held charge, and a group such as OH is whole unless a note says otherwise. A layer's band edges are calculated apart, in the same functional on a k-mesh, and lined up by the potential at its inner atoms. They are the bulk material's, and lack a thin layer's confinement, though a monolayer's are those of the lone sheet. A crystal's have r²SCAN's shift from spin–orbit coupling, which nothing else has, and a glass's lie in the tails of its bands. Against 10 measured activation energies of H₂'s reaction with dangling bonds and of the H's loss, with zero-point terms, HSE06 was 0.35 eV off on average (16% of their size). That missed our marks, but beat predicting no change between like cases. The others' mean misses were: HISS 0.36 eV (17%), r²SCAN 0.39 eV (18%). At the Si and Ge of a channel, its barriers counted from H₂ in the gas were on average 0.33 eV too low (21%), and its energies to free an H atom 0.48 eV too high (18%). Some of the measured barriers count from H₂ dissolved in the oxide, which could move that first error by 0.1 eV (6%) either way. Those are all in Si, SiGe, SiC or SiO₂, and no other material's, passivant's or step's energy was checked. r²SCAN's anharmonic X–H stretches were on average 2.6% from 12 measured ones, some of them on free surfaces. That failed our check, as it did no better between like cases than predicting no change. Against 10 measured levels of dangling bonds at Si and SiC under SiO₂, HSE06 was 0.58 eV off on average (28% of the gap). That failed our check, as it did no better between like cases than predicting no change. On Si its +1/0 levels were on average 0.31 eV too low (28%), and its 0/−1 levels 0.13 eV too high (12%). On SiC those of a C adatom over a second-layer C, which may not be the measured centre, were 2.01 eV too high (62%). Against 46 measured levels of main-group defects in bulk crystals, placed in the middle of such stacks' channels, HSE06 gave a value for 43, and was 0.13 eV off on average (7% of the gap). That missed our marks, but beat predicting no change between like cases. Against 24 measured levels of transition metals placed likewise, HSE06 was 0.18 eV off on average (13% of the gap). That passed our check. Against 9 measured levels in insulators, which are less surely assigned, HSE06 gave a value for 7, and was 0.54 eV off on average (8% of the insulator's calculated gap), mostly too low. That missed our marks, but beat predicting no change between like cases. Against 36 measured valence offsets at insulators, HSE06 was 0.73 eV off on average (36% of their size), mostly too low. That missed our marks, but beat predicting no change between like cases. HSE06's isotropic hyperfine couplings were a median of 22% from 9 measured ones. That missed our marks, but beat predicting no change between like cases. For SiO₂ on relaxed Si₀.₂₅Ge₀.₇₅(001), the HSE06 barrier for electrons from Si₀.₂₅Ge₀.₇₅ into amorphous SiO₂, as a mean over its interfaces, is 0.81 eV (26%) under one laboratory's measurement. On SiO₂ on relaxed Si₀.₂₅Ge₀.₇₅(001): The alloy's order has two planes of pure Ge and two of half Ge in turn, which a trend with depth will follow."], "members": [{"member": "F", "HSE06": 0.41, "HISS": 0.69, "TASK": 0.4, "r²SCAN": 0.24}, {"member": "H", "note": "In HSE06 these two charges are never the lowest together. With the passivant: In charge 0 the atoms ended in different forms in HSE06 and r²SCAN, so part of their difference is one of structure.", "HSE06": 0.1, "HISS": 0.43, "TASK": -0.11, "r²SCAN": -0.13}, {"member": "NH", "note": "In HSE06 these two charges are never the lowest together. In HSE06's charge −1 the group has come apart, as H214 has left it. In HSE06's charge −2 the group has come apart, as H214 has left it. With the passivant: In HSE06's charge −1 and −2 the defect's rebonding has left Si90 short of a bond, about 5 Å away and 2.5 Å into the Si₀.₂₅Ge₀.₇₅ from interface 1, relaxed Si₀.₂₅Ge₀.₇₅(001) under SiO₂. In charge −1 an unpaired electron is centred there. A carrier on such an atom counts as staying at the defect, but the place given and the model of the images don't follow it there. ", "HSE06": 2.94, "HISS": 3.2, "TASK": 2.51, "r²SCAN": 2.5}], "agreement": {"margin": 0.05, "HISS against HSE06": {"on_each_member's_sign": {"agree": 3, "disagree": 0}, "on_each_pair's_order": {"agree": 3, "disagree": 0}, "mean_difference": 0.29, "mean_absolute_difference_as_percent_of_the_mean_size": 25.2, "mean_absolute_difference_in_changes_between_members_as_percent_of_their_mean_size": 2.5}, "TASK against HSE06": {"on_each_member's_sign": {"agree": 2, "disagree": 1}, "on_each_pair's_order": {"agree": 3, "disagree": 0}, "mean_difference": -0.217, "mean_absolute_difference_as_percent_of_the_mean_size": 18.8, "mean_absolute_difference_in_changes_between_members_as_percent_of_their_mean_size": 14.8}, "r²SCAN against HSE06": {"on_each_member's_sign": {"agree": 2, "disagree": 1}, "on_each_pair's_order": {"agree": 3, "disagree": 0}, "mean_difference": -0.28, "mean_absolute_difference_as_percent_of_the_mean_size": 24.3, "mean_absolute_difference_in_changes_between_members_as_percent_of_their_mean_size": 9.5}}}]}